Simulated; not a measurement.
{"formula": "TiSi2", "space_group": "Cmcm", "property": "optical response and colour of a metal", "method": {"name": "r²SCAN", "program": "dft", "known_error": "In our tests on 21 metals, its reflectance near 633 nm missed the measured one by 4 percentage points in the median, but by 19 to 28 in copper, TiN and AuAl₂, and in an earlier test by 38 in VN."}, "notes": ["The spectrum is that of independent particles, without local fields or spin–orbit coupling. The free electrons' damping isn't calculated, but taken as 0.1 eV. The transitions between bands are smeared by 0.1 eV, and their lifetimes, which would smooth peaks and dips, are left out.", "A reflectance is a flat surface's at normal incidence, and the colour is that of its mirror reflection in daylight. They and ε are means over polarisations. The film is free-standing and has that mean ε, and the sunlight is AM1.5G. The sphere is far smaller than the wavelength, and a value for a range is a mean over photon energy.", "The lowest plasmon is taken as the first energy at which ε₁ rises through zero with an ε₂ under 2, or under 5 if that zero is sharp. The strongest peak of energy loss can lie far higher. Over 8 eV ε₁ often grazes zero, so the plasmon can be many eV wide, and another zero could have counted. Its energy hasn't been tested against measurement."], "values": {"unscreened_plasma_energy_of_free_electrons_eV": 3.34, "least_unscreened_plasma_energy_over_polarisations_eV": 2.29, "polarisation_of_plasmon_and_onset": "along c", "lowest_plasmon_eV": 19.33, "interband_onset_eV": null, "reflectance_percent": {"450 nm": 50, "550 nm": 51, "633 nm": 53, "650 nm": 53}, "permittivity_at_633_nm": {"ε1": 9.1, "ε2": 25}, "interband_ε2": {"0.5 eV": 23, "0.75 eV": 22, "1 eV": 23, "1.25 eV": 26, "1.5 eV": 28, "2 eV": 24, "3 eV": 20, "5 eV": 17}, "colour_CIELAB": {"L*": 77, "a*": 0, "b*": 1, "C*": 1}, "sunlight_absorbed_by_an_opaque_piece_percent": 47, "daylight_through_a_10_nm_film_percent": 19, "width_of_hyperbolic_range_eV": 0.0, "absorption_of_a_small_sphere_in_water_um2_per_um3": {"400 to 700 nm": 9.5, "700 to 1350 nm": 3.6}, "mean_interband_ε2_from_800_to_2500_nm": 24}, "measured": ["Measured on TiSi2 (Fddd): plasma energy 4.2 eV (optical).", "Measured on TiSi2 (Fddd): plasma energy 4.2 eV (Drude fit to optical constants)."], "structure": {"cell": {"a": 3.526, "b": 13.509, "c": 3.567}, "sites": [["Ti", "4c", 0, 0.1032, 0.25], ["Si", "4c", 0, 0.4417, 0.25], ["Si", "4c", 0, 0.7504, 0.25]], "relaxed_in": "r²SCAN", "starting_structure": "a calculated one from the Materials Project"}, "ground_state": {"method": "r²SCAN", "program": "dft", "energy_above_hull_meV_per_atom": 0, "magnetic_order": "none"}, "notes_on_the_results": {"notes": ["The free electrons' plasma energy is 3.34 eV (3.7 along a, 2.3 along b and 3.8 along c). The plasmon is given for light polarised along c, where the crystal conducts best. That polarisation's ε₁ first rises through zero at 0.69 eV, but with an ε₂ of 22 that is too damped to count as a plasmon. The lowest zero that is sharp, or has little loss, is the plasmon at 19.33 eV.", "Up to 8 eV, the mean ε₂ of the transitions between bands has a local peak of 28 at 1.6 eV. For light polarised along c, the ε₂ of the transitions between bands is already over 1 at 0.3 eV, the lowest energy that is looked at, so no onset is given. A clear window, in which it stays under 1 just above the plasmon, is looked for only where the plasmon lies under 5 eV.", "At 633 nm, depending on the polarisation, it reflects 54% along a, 55% along b and 50% along c, a contrast of 5 points.", "The absorption of a small sphere of it in water has no strong, clear peak between 0.5 and 5 eV, but rises to 29 μm² per μm³ by 5 eV. The sphere's plasmon needs ε₁ near −3.5 and a small ε₂.", "From 4.01 eV to 5.39 eV, ε₁ is negative for one polarisation and positive for another, and that is the widest of several such stretches. But to count as hyperbolic it has to be larger in size than ε₂ in both, and no such range is 0.05 eV wide. Within that stretch it comes nearest at 5.04 eV, where ε is −1.5 + 16i along a, 4.2 + 17i along b and −3.4 + 19i along c."]}, "run_times": {"this_property": ["r²SCAN single point with independent-particle optics (6 atoms, 672 k-points, 37 empty bands): 4.7 min on 4 vCPUs (AMD EPYC)."]}}